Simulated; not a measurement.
{"formula": "Ca10Al6Si13N30", "space_group": "P1", "property": "relaxed structure and formation energy", "method": {"name": "r²SCAN", "program": "dft", "known_error": "On compounds other than oxides and halides in our tests, it missed measured formation enthalpies by 0.06 eV per atom and volumes by 1.6% on average. Its competing phases and elements may have used any of our builds. Put on one zero, their energies agreed within 0.13 meV per atom in nine of ten, but about one magnetic run in fifty ended in another state."}, "notes": ["A learned potential took the relaxation's first steps, and DFT finished it. No distortion of lower symmetry was looked for, except any that an order of spins or orbitals brings, so the crystal may be unstable against one.", "The hull is built from a list of measured and predicted phases of these elements, in the same method. Most of those were relaxed by a learned potential and then loosely by DFT, which in a few left the potential's cell as it was.", "A label such as Ca1 counts that element's sites, in the structure's order.", "The formation energy is relative to fcc Ca, fcc Al, diamond Si and N₂ molecules.", "Our list of phases has no other structure of this formula, so none was compared.", "The relaxed crystal is itself among the listed phases, one from the Materials Project.", "The gap in r²SCAN is typically 20 to 30% too narrow, by our tests."], "structure": {"cell": {"a": 5.025, "b": 5.619, "c": 24.46, "alpha": 84.85, "beta": 89.87, "gamma": 90.02}, "sites": [["Ca", "1a", 0, 0, 0], ["Ca", "1a", 0.0052, 0.1808, 0.6017], ["Ca", "1a", 0.0013, 0.7305, 0.3729], ["Ca", "1a", 0.4627, 0.0035, 0.2176], ["Ca", "1a", 0.504, 0.2263, 0.8038], ["Ca", "1a", 0.5022, 0.6344, 0.0114], ["Ca", "1a", 0.5102, 0.8162, 0.6018], ["Ca", "1a", 0.4942, 0.3952, 0.3962], ["Ca", "1a", 0.9844, 0.4304, 0.2159], ["Ca", "1a", 1.0006, 0.6101, 0.8048], ["Al", "1a", 0.0319, 0.0472, 0.8743], ["Al", "1a", 0.5303, 0.7881, 0.7336], ["Al", "1a", 0.5253, 0.1208, 0.076], ["Al", "1a", 0.5331, 0.3172, 0.6716], ["Al", "1a", 0.5332, 0.7241, 0.8772], ["Al", "1a", 0.528, 0.8916, 0.4711], ["Si", "1a", 0.0191, 0.9275, 0.1348], ["Si", "1a", 0.0296, 0.5126, 0.9386], ["Si", "1a", 0.0273, 0.4359, 0.077], ["Si", "1a", 0.04, 0.1071, 0.7321], ["Si", "1a", 0.0415, 0.6285, 0.6716], ["Si", "1a", 0.0331, 0.6798, 0.5321], ["Si", "1a", 0.0338, 0.2016, 0.4719], ["Si", "1a", 0.4908, 0.9509, 0.3344], ["Si", "1a", 0.497, 0.4998, 0.2795], ["Si", "1a", 0.5169, 0.5961, 0.1392], ["Si", "1a", 0.5252, 0.2023, 0.9362], ["Si", "1a", 0.528, 0.3683, 0.5325], ["Si", "1a", 0.9773, 0.2507, 0.3345], ["N", "1a", -0.007, 0.303, 0.4057], ["N", "1a", 0.3151, 0.2385, 0.3122], ["N", "1a", 0.3433, 0.7444, 0.2981], ["N", "1a", 0.3644, 0.8722, 0.12], ["N", "1a", 0.3765, 0.6049, 0.6832], ["N", "1a", 0.3754, 0.0878, 0.7185], ["N", "1a", 0.3708, 0.4848, 0.9257], ["N", "1a", 0.3667, 0.4082, 0.0943], ["N", "1a", 0.3753, 0.6486, 0.5207], ["N", "1a", 0.3731, 0.1828, 0.4897], ["N", "1a", 0.3938, 0.0238, 0.8896], ["N", "1a", 0.4548, 0.8381, 0.4021], ["N", "1a", 0.4871, 0.0718, 0.002], ["N", "1a", 0.4887, 0.4892, 0.2071], ["N", "1a", 0.5034, 0.6554, 0.8049], ["N", "1a", 0.5083, 0.2462, 0.599], ["N", "1a", 0.8064, 0.014, 0.3204], ["N", "1a", 0.8089, 0.489, 0.3058], ["N", "1a", 0.8673, 0.2545, 0.9208], ["N", "1a", 0.8608, 0.636, 0.1182], ["N", "1a", 0.8759, 0.4093, 0.5156], ["N", "1a", 0.8965, 0.836, 0.7127], ["N", "1a", 0.8995, 0.3442, 0.6884], ["N", "1a", 0.8962, 0.7449, 0.8968], ["N", "1a", 0.8984, 0.1472, 0.0831], ["N", "1a", 0.8908, 0.922, 0.4938], ["N", "1a", 0.9626, 0.0135, 0.1959], ["N", "1a", 0.9865, 0.1507, 0.8001], ["N", "1a", 0.9894, 0.724, 0.6018], ["N", "1a", 0.9958, 0.5585, 0.0083]], "relaxed_in": "r²SCAN", "before_relaxation": {"source": "a calculated one from the Materials Project", "space_group": "P1", "cell": {"a": 5.067, "b": 5.655, "c": 24.626, "alpha": 84.78, "beta": 89.69, "gamma": 90}, "sites": [["Ca", "1a", 0, 0, 0], ["Ca", "1a", 0.0008, 0.2102, 0.6007], ["Ca", "1a", 0.0174, 0.7612, 0.3761], ["Ca", "1a", 0.4528, 0.0156, 0.2185], ["Ca", "1a", 0.4951, 0.2339, 0.8049], ["Ca", "1a", 0.5014, 0.6361, 0.0107], ["Ca", "1a", 0.5045, 0.8456, 0.6044], ["Ca", "1a", 0.5119, 0.4265, 0.3959], ["Ca", "1a", 0.9863, 0.4427, 0.2158], ["Ca", "1a", 0.9924, 0.6156, 0.8034], ["Al", "1a", 0.0247, 0.0491, 0.8742], ["Al", "1a", 0.5198, 0.8021, 0.7342], ["Al", "1a", 0.5237, 0.1259, 0.0762], ["Al", "1a", 0.5248, 0.3368, 0.6721], ["Al", "1a", 0.5265, 0.7254, 0.8771], ["Al", "1a", 0.535, 0.9263, 0.4725], ["Si", "1a", 0.0171, 0.9367, 0.1352], ["Si", "1a", 0.0251, 0.5135, 0.9383], ["Si", "1a", 0.0266, 0.4422, 0.0771], ["Si", "1a", 0.0299, 0.1221, 0.7322], ["Si", "1a", 0.0314, 0.6487, 0.6717], ["Si", "1a", 0.0355, 0.7138, 0.5326], ["Si", "1a", 0.0431, 0.237, 0.472], ["Si", "1a", 0.508, 0.9761, 0.336], ["Si", "1a", 0.5093, 0.5208, 0.2805], ["Si", "1a", 0.5169, 0.6058, 0.1398], ["Si", "1a", 0.5199, 0.2015, 0.9366], ["Si", "1a", 0.531, 0.4033, 0.533], ["Si", "1a", 0.9937, 0.2807, 0.3352], ["N", "1a", 0.0093, 0.3379, 0.4058], ["N", "1a", 0.3302, 0.2599, 0.3127], ["N", "1a", 0.358, 0.7645, 0.3012], ["N", "1a", 0.3622, 0.8806, 0.1208], ["N", "1a", 0.3645, 0.6224, 0.6837], ["N", "1a", 0.3653, 0.1032, 0.7184], ["N", "1a", 0.3654, 0.4842, 0.9254], ["N", "1a", 0.3661, 0.4155, 0.0948], ["N", "1a", 0.379, 0.6849, 0.5225], ["N", "1a", 0.3803, 0.2194, 0.4897], ["N", "1a", 0.3862, 0.0239, 0.8901], ["N", "1a", 0.4668, 0.8653, 0.4039], ["N", "1a", 0.4817, 0.0708, 0.0025], ["N", "1a", 0.4905, 0.5072, 0.2082], ["N", "1a", 0.492, 0.6613, 0.8047], ["N", "1a", 0.5062, 0.2738, 0.5991], ["N", "1a", 0.8226, 0.0402, 0.3226], ["N", "1a", 0.8245, 0.5167, 0.3056], ["N", "1a", 0.8612, 0.2543, 0.9214], ["N", "1a", 0.8605, 0.6434, 0.1184], ["N", "1a", 0.879, 0.4447, 0.5154], ["N", "1a", 0.8839, 0.8525, 0.7132], ["N", "1a", 0.89, 0.3628, 0.689], ["N", "1a", 0.89, 0.7444, 0.896], ["N", "1a", 0.8971, 0.153, 0.0824], ["N", "1a", 0.8988, 0.9577, 0.494], ["N", "1a", 0.9607, 0.0267, 0.196], ["N", "1a", 0.9767, 0.1617, 0.8006], ["N", "1a", 0.9813, 0.7533, 0.6024], ["N", "1a", 0.9944, 0.564, 0.0081]]}}, "values": {"formation_energy_eV_per_atom": -1.423, "energy_above_hull_meV_per_atom": 63, "cohesive_energy_eV_per_atom": 5.6, "band_gap_eV": 2.18, "gap_is_direct": false, "least_direct_gap_eV": 2.19, "density_g_per_cm3": 3.25, "volume_Å3_per_atom": 11.66, "magnetic_order": "none", "dimensions_of_bonding": 3, "is_polar": true, "nearest_neighbours_Å": {"Si–N": 1.64, "Al–N": 1.78, "Ca–N": 2.19}, "neighbours": {"Ca1": "6 N (5 at 2.32 to 2.61 and 1 at 3.06 Å), 1 Si at 3.02 Å and 2 Al at 3.07 and 3.13 Å [1 more N at 3.16 Å]", "Ca2": "9 N (5 at 2.44 to 2.57 and 4 at 3.05 to 3.30 Å), 1 Al at 3.06 Å and 6 Si at 3.07 to 3.25 Å [1 more N at 3.41 Å]", "Ca3": "6 N (5 at 2.19 to 2.50 and 1 at 2.91 Å) and 4 Si at 2.87 to 2.99 Å [1 more N at 3.28 Å]", "Ca4": "8 N at 2.42 to 3.06 Å and 4 Si at 2.85 to 3.13 Å [1 more N at 3.64 Å]", "Ca5 and Ca6": "5 N at 2.36 to 2.64 Å [more N from 3.15 Å]", "Ca7": "5 N at 2.32 to 2.67 Å [2 more N at 3.21 to 3.27 Å]", "Ca8": "8 N at 2.48 to 3.13 Å, 5 Si at 2.86 to 3.15 Å and 2 Ca at 3.13 and 3.19 Å [1 more N at 3.35 Å]", "Ca9": "9 N (5 at 2.42 to 2.63 and 4 at 3.01 to 3.42 Å) and 7 Si at 2.94 to 3.40 Å [1 more N at 3.55 Å]", "Ca10": "6 N (5 at 2.49 to 2.60 and 1 at 3.03 Å) and 3 Al (1 at 3.04, 1 at 3.05 and 1 at 3.11 Å) [2 more N at 3.37 to 3.39 Å]", "Al1, Al2, Al3, Al4, Al5 and Al6": "4 N at 1.78 to 1.92 Å [AlN₄ tetrahedron, angles 102 to 120°]", "Si1, Si3, Si6, Si7 and Si10": "4 N at 1.64 to 1.90 Å [SiN₄ tetrahedron, uneven bonds, angles 101 to 117°]", "Si2, Si4, Si5, Si8, Si9, Si11 and Si12": "4 N at 1.65 to 1.88 Å [SiN₄ tetrahedron, uneven bonds, angles 103 to 117°]", "Si13": "4 N (1 at 1.65, 1 at 1.69 and 2 at 1.79 Å) [SiN₄ tetrahedron, angles 104 to 116°]", "N1 and N30": "2 Si at 1.68 to 1.79 Å (147 to 150° apart) and 3 Ca at 2.46 to 2.58 Å", "N2": "3 Si (1 at 1.79, 1 at 1.85 and 1 at 1.88 Å) and 3 Ca (1 at 2.48, 1 at 2.86 and 1 at 3.01 Å)", "N3": "2 Si at 1.67 and 1.69 Å (124° apart) and 2 Ca at 2.42 and 2.50 Å", "N4, N7, N8, N9, N10, N19, N22 and N23": "2 Si at 1.73 to 1.80 Å, 1 Al at 1.87 to 1.92 Å and 1 Ca at 2.37 to 2.61 Å", "N5, N6 and N11": "1 Si at 1.71 to 1.72 Å, 2 Al at 1.83 to 1.87 Å and 1 Ca at 2.32 to 2.38 Å", "N12": "1 Si at 1.73 Å, 1 Al at 1.78 Å (Si–N–Al 144°) and 4 Ca (2 at 2.48 to 2.51 and 2 at 2.91 to 3.13 Å)", "N13 and N16": "1 Si at 1.71 to 1.72 Å, 1 Al at 1.86 to 1.87 Å (Si–N–Al 143 to 144°) and 3 Ca at 2.41 to 2.61 Å", "N14": "2 Si at 1.72 and 1.78 Å (157° apart) and 4 Ca at 2.52 to 2.93 Å", "N15": "2 Al at 1.84 and 1.85 Å (143° apart) and 3 Ca (1 at 2.41, 1 at 2.51 and 1 at 2.54 Å)", "N17": "2 Si at 1.65 Å (128° apart) and 2 Ca at 2.19 and 3.06 Å", "N18": "2 Si at 1.69 Å (129° apart) and 3 Ca (2 at 2.42 and 1 at 2.73 Å)", "N20 and N21": "3 Si at 1.78 to 1.90 Å and 1 Ca at 2.46 to 2.63 Å", "N24": "1 Si at 1.72 Å, 2 Al at 1.87 and 1.89 Å and 2 Ca at 2.49 and 3.06 Å", "N25": "2 Si at 1.74 and 1.79 Å, 1 Al at 1.89 Å and 1 Ca at 2.32 Å", "N26": "2 Si at 1.74 and 1.77 Å, 1 Al at 1.92 Å and 3 Ca (1 at 3.18, 1 at 3.27 and 1 at 3.28 Å)", "N27": "1 Si at 1.64 Å and 4 Ca (1 at 2.44, 2 at 2.57 and 1 at 3.27 Å)", "N28": "1 Si at 1.72 Å, 1 Al at 1.87 Å (Si–N–Al 149°) and 4 Ca (3 at 2.46 to 2.64 and 1 at 3.03 Å)", "N29": "2 Si at 1.76 Å (150° apart) and 4 Ca (3 at 2.46 to 2.67 and 1 at 3.05 Å)"}, "shortest_distances_of_other_pairs_Å": {"Si–Si": 2.97, "Al–Si": 3.02, "Al–Al": 3.09}, "lowest_mixture_of_other_formulas": [{"formula": "CaAlSiN3", "space_group": "P2_1", "share_of_atoms": 0.61, "formation_energy_eV_per_atom": -1.527, "structure_is_by_analogy": true}, {"formula": "Ca2Si5N8", "space_group": "Cc", "share_of_atoms": 0.254, "formation_energy_eV_per_atom": -1.41, "structure_is_from": "the Materials Project"}, {"formula": "CaSiN2", "space_group": "P2_12_12_1", "share_of_atoms": 0.136, "formation_energy_eV_per_atom": -1.449, "structure_is_from": "our own calculations"}], "energy_above_that_mixture_meV_per_atom": 63}, "notes_on_the_results": {"notes": ["Through its 5 to 9 N, each Ca shares faces with 0 to 3 Ca and 0 to 2 Si, edges with 1 to 3 Ca, 0 to 3 Al and 1 to 7 Si, and corners with 2 to 10 Ca, 0 to 6 Al and 0 to 6 Si. Through its 4 N, each Al shares edges with 1 to 3 Ca, and corners with 2 to 6 Ca, 0 to 3 Al (Al–N–Al 111 to 143°) and 4 to 7 Si. Through its 4 N, each Si shares faces with 0 to 2 Ca, edges with 1 to 4 Ca, and corners with 1 to 4 Ca, 0 to 5 Al and 2 to 5 Si (Si–N–Si 114 to 157°).", "The CaSiN₂ in the mixture lies 14 meV per atom below a measured form, which is in space group Pbca (COD 4311197).", "No moments survive from a start with parallel spins.", "The band gap is indirect, from a point near k = (0.18, 0.12, −0.16) to Γ. At their nearest, the two edges' k-points lie 0.26 Å⁻¹ apart. The least direct gap lies at Γ. Here k is in the reciprocal axes of the conventional cell."]}, "run_times": {"relaxation_and_ground_state": ["The learned potential PET-MAD, first guess at the structure, which DFT may not use (59 atoms): 28 s on 4 vCPUs (Intel Xeon).", "r²SCAN single point, 2 runs (59 atoms): 28 s (18 k-points, spin-polarised) and 1.7 min (64 k-points) on 16 vCPUs (AMD EPYC).", "r²SCAN relaxation (59 atoms, 18 k-points, 9 steps): 7 s on one H100 GPU.", "r²SCAN single point with band energies (59 atoms, 18 k-points, bands at 67 k-points): 1.9 min on 16 vCPUs (Intel Xeon Platinum 8175M).", "r²SCAN single point with band energies (59 atoms, 18 k-points, bands at 31 k-points): 4.0 min on 4 vCPUs (Intel Xeon Platinum 8259CL).", "Together these used 83 vCPU-minutes and 7 s of an H100."]}}